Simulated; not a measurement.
{"formula": "Na2Cu2ZrS4", "space_group": "C2/m", "property": "point defect", "of": {"defect": "interstitial S"}, "method": {"name": "HSE06 supercell at one k-point, with the atoms held where r²SCAN left them after a search in PBEsol, and corrected for its size", "program": "VASP 6.6.1, with our DFT code for the band gap and the permittivities, and pydefect 0.10.1 for the correction"}, "notes": ["Charges from +2 to −2 were calculated, in a supercell of 54 atoms whose images lie 9.5 Å apart. There, at one mean-value k-point, away from Γ, VASP relaxed 15 defect structures with PBEsol, and then, with r²SCAN, the best at each charge that the defect held. A relaxation stops, often at its first step in the second functional, once it is predicted to gain under 4 meV more in the first or 8 meV in the second, and that gain is counted. One that runs out of steps may have up to 50 meV left. The size correction (after Kumagai and Oba) uses a static permittivity of 12 to 33 by axis, from our DFT code's perturbation theory with r²SCAN. That functional gives this crystal a direct gap of only 0.11 eV, so the permittivity is a rough one, from a coarse k-mesh that avoids the points of high symmetry.", "Each charge's spin was chosen at a k-point that splits degenerate levels, and in PBEsol unless another came close there, so a higher one may be the true one. Only its likeliest places were calculated, so a lower one may have been missed. Only the nearest neighbours are listed, so longer bonds may be left out.", "The remaining notes are on the crystal's structure and ground state.", "r²SCAN puts Cu's and Ag's filled d levels too high, so such a compound's gap is typically 0.6 to 1.1 eV too narrow, and can close."], "caution": "Some of these results are doubtful; see the notes after them.", "values": {"host_band_gap_eV": 0.73, "stable_charges": [0], "transition_levels": []}, "structure": {"cell": {"a": 13.676, "b": 3.728, "c": 7.068, "beta": 112.45}, "sites": [["Na", "4i", 0.138, 0, 0.5591], ["Cu", "4i", 0.32, 0, 0.0116], ["Zr", "2a", 0, 0, 0], ["S", "4i", 0.2045, 0, 0.2008], ["S", "4i", 0.4891, 0, 0.2469]], "relaxed_in": "r²SCAN", "starting_structure": "a calculated one from the Materials Project"}, "ground_state": {"method": "r²SCAN", "program": "our DFT code", "energy_above_hull_meV_per_atom": 1, "magnetic_order": "none"}, "notes_on_the_results": {"notes": ["VASP then ran HSE06 on three of the defect's structures and on the perfect cell, with the atoms held. Those are the states that were stable in r²SCAN or might become so, and the hybrid hasn't tested any other charge. The valence-band top is the perfect cell's highest level, moved by r²SCAN's step from its k-point to the true top, and the gap of 0.7 eV is HSE06's by our DFT code.", "A carrier is widely spread in the hybrid. In so small a cell its exchange with itself and the size correction then make its level too deep, so that isn't settled.", "A charge of +1 isn't counted, since its last carriers are probably the band's own, which only so small a cell holds near the defect.", "As the Fermi level rises through the gap, the defect's charge seems to go from +1 to 0. (+1/0) isn't settled, and came out 0.11 eV above the valence-band top and 0.62 eV below the conduction-band bottom. No negative state was found to be stable in the gap.", "Counting from the valence-band top, the study from r²SCAN's energies, in the same gap, has no level in the gap.", "At a charge of 0, it has 1 S at 2.03 Å. At a charge of +1, with one unpaired electron and 46% of the atoms' spin on two S and three Cu, it has 1 S at 2.01 Å.", "At a charge of +1 a carrier has a wide orbital, which in so small a cell gains up to 0.13 eV too much by exchange with itself, so it may be bound that much less."], "on_the_method": {"known_error": "This sort of defect wasn't checked systematically, but donors' levels deeper than 0.1 eV were 0.3 eV from measured ones on average, and anion vacancies' 0.5 eV."}}, "run_times": {"this_property": ["Our DFT code, r²SCAN single point (9 atoms, 60 k-points): 8 s on 4 vCPUs (Intel Xeon).", "Our DFT code, HSE06 single point with band energies, 2 runs (9 atoms, 108 k-points): 36 s (bands at 1 k-point) and 93 s (bands at 5 k-points) on 16 vCPUs.", "Our DFT code, HSE06 single point (9 atoms, 108 k-points): 43 s on 16 vCPUs (Intel Xeon).", "Our DFT code, r²SCAN single point with band energies (9 atoms, 108 k-points, bands at 4 k-points): 11 s on 4 vCPUs (Intel Xeon).", "Our DFT code, r²SCAN DFPT permittivity and Born charges with their ground state (9 atoms, 60 k-points): 48 s on 16 vCPUs (AMD EPYC).", "Our DFT code, r²SCAN DFPT Γ-point phonons with their ground state (9 atoms, 60 k-points): 7.0 min on 16 vCPUs (Intel Xeon).", "pydefect, finite-size charge corrections, 14 runs: 2 to 4 s each on 4 vCPUs, summing to 47 s.", "Its runs, timed or not, include those on the perfect crystal, and the semilocal search for the defect's structures."]}}